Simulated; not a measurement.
{"formula": "Sr6TeSe2S3", "space_group": "C2/m", "property": "band gap", "method": {"name": "HSE06, without phonons or spin–orbit coupling, but for the values that name the coupling", "program": "dft", "known_error": "In our tests on 150 semiconductors to which it gave 1 to 4 eV, HSE06 missed the measured gap by 0.3 eV on average, and was up to about 1 eV too narrow in ionic ones."}, "notes": ["The change that spin–orbit coupling makes to the gap is from HSE06 made self-consistent with it.", "In our tests on 16 gaps under 4 eV, HSE06 with the coupling was 0.2 eV narrower than measured on average, and it can be 1 eV narrower in an ionic crystal.", "Coordinates of k are in the reciprocal axes of the conventional cell."], "values": {"band_gap_eV": 2.71, "gap_type": "indirect", "valence_top_at": "Γ", "conduction_bottom_at": "zone-boundary point k = (1, 0, 0)", "least_direct_gap_eV": 2.8, "least_direct_gap_at": "zone-boundary point k = (1, 0, 0)", "band_gap_with_spin_orbit_eV": 2.58, "least_direct_gap_with_spin_orbit_eV": 2.69}, "structure": {"cell": {"a": 19.126, "b": 4.38, "c": 8.785, "beta": 103.4}, "sites": [["Sr", "4i", 0.1659, 0, 0.5874], ["Sr", "4i", 0.1728, 0, 0.0819], ["Sr", "4i", 0.4981, 0, 0.2666], ["Te", "2a", 0, 0, 0], ["Se", "4i", 0.3329, 0, 0.6651], ["S", "2c", 0, 0, 0.5], ["S", "4i", 0.3334, 0, 0.1686]], "relaxed_in": "r²SCAN+rVV10", "starting_structure": "a calculated one from the Alexandria database"}, "ground_state": {"method": "r²SCAN+rVV10", "program": "dft", "energy_above_hull_meV_per_atom": 27, "band_gap_eV": 2.25, "band_gap_with_spin_orbit_eV": 2.13, "magnetic_order": "none"}, "run_times": {"this_property": ["HSE06 single point with band energies, 2 runs (12 atoms): 14 s (15 k-points, bands at 1 k-point) and 31 s (36 k-points, bands at 3 k-points) on 16 vCPUs (AMD EPYC).", "HSE06+SOC single point with band energies (12 atoms, 15 k-points, bands at 1 k-point): 1.8 min on 16 vCPUs (AMD EPYC).", "Together these used 41 vCPU-minutes."]}}